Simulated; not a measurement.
{"formula": "Ba4BiAsO", "space_group": "Cmcm", "property": "effective masses", "method": {"name": "r²SCAN+rVV10 without spin–orbit coupling or phonons, as the bare bands' conductivity masses, averaged over each edge's carriers at 300 K", "program": "The DFT code and BoltzTraP2 26.3.1", "known_error": "Without spin–orbit coupling, masses in compounds of Tl, Pb, Bi, Po or At can be far off, and in our tests on two lead chalcogenides were about four times the measured ones or more."}, "notes": ["A carrier's mass is the harmonic mean over directions.", "The distance to the next band is the least at one k-point, among the states within 0.1 eV of the edge.", "Spin–orbit coupling on its heavy atoms can change the masses markedly.", "Coordinates of k are in the reciprocal axes of the conventional cell.", "The remaining notes are on the crystal's structure and ground state.", "The ground state's two gaps alone don't show whether spin–orbit coupling has inverted the bands.", "Without spin–orbit coupling, the gap in r²SCAN+rVV10 of a compound of Pb, Bi or Po can be far wider than the real one, as it is in PbTe and Bi₂Te₃.", "With spin–orbit coupling a gap in r²SCAN+rVV10 is usually too narrow, unless the bands are inverted, so it needn't be nearer the real one than the gap without."], "caution": "Some of these results are doubtful; see the notes after them.", "structure": {"cell": {"a": 7.333, "b": 18.042, "c": 7.379}, "sites": [["Ba", "4c", 0, 0.0649, 0.25], ["Ba", "4c", 0, 0.4143, 0.25], ["Ba", "8d", 0.25, 0.25, 0], ["Bi", "4c", 0, 0.6089, 0.25], ["As", "4c", 0, 0.8825, 0.25], ["O", "4c", 0, 0.2635, 0.25]], "relaxed_in": "r²SCAN+rVV10", "starting_structure": "a calculated one from the Alexandria database"}, "values": {"electron_mass_mₑ": 0.27, "electron_masses_by_direction_mₑ": {"along a": 0.2, "along c": 0.2, "along b": 0.89}, "electron_density_of_states_mass_mₑ": 0.31, "effective_density_of_conduction_states_at_300_K_per_cm3": 4.3e+18, "conduction_bottom_at": "zone-boundary point k = (0, 1, 0)", "distance_to_the_next_conduction_band_eV": 0.41, "hole_mass_mₑ": 0.43, "hole_masses_by_direction_mₑ": {"along c": 0.27, "along a": 0.32, "along b": 6.7}, "hole_density_of_states_mass_mₑ": 1.2, "effective_density_of_valence_states_at_300_K_per_cm3": 3.2e+19, "valence_top_at": "zone-boundary point k = (0, 1, 0)", "distance_to_the_next_valence_band_eV": 0.0}, "ground_state": {"method": "r²SCAN+rVV10", "program": "dft", "energy_above_hull_meV_per_atom": 19, "magnetic_order": "none"}, "notes_on_the_results": {"notes": ["With spin–orbit coupling the valence top is at Γ, so the holes' masses may differ from these.", "The remaining notes are on the crystal's structure and ground state.", "The crystal lies 19 meV per atom above another structure of this formula, one from OQMD in space group I4mm."]}, "run_times": {"this_property": ["r²SCAN+rVV10 single point with band energies, 6 runs (14 atoms, 72 k-points): from 14 s (bands at 27 k-points) to 37 s (bands at 320 k-points) on 16 vCPUs (AMD EPYC), summing to 2.9 min.", "BoltzTraP2, band interpolation and Boltzmann transport (14 atoms, 5 bands, 626 irreducible k-points): 15 s on 4 vCPUs (AMD EPYC).", "Together these used 47 vCPU-minutes."]}}